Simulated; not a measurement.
{"formula": "Cu2(SO4)3", "space_group": "C2/c", "property": "relaxed structure and formation energy", "method": {"name": "r²SCAN", "program": "dft", "known_error": "On oxides and halides in our tests, it missed measured formation enthalpies by 0.07 eV per atom and volumes by 1% on average. Its competing phases and elements may have used any of our builds. Put on one zero, their energies agreed within 0.13 meV per atom in nine of ten, but about one magnetic run in fifty ended in another state."}, "notes": ["A learned potential took the relaxation's first steps, and DFT finished it. No distortion of lower symmetry was looked for, except any that an order of spins or orbitals brings, so the crystal may be unstable against one.", "The hull is built from a list of measured and predicted phases of these elements, in the same method. Most of those were relaxed by a learned potential and then loosely by DFT, which in a few left the potential's cell as it was.", "In our tests the cohesive energies of 22 transition metals missed by 0.4 eV per atom on average, and a compound carries its elements' errors in proportion.", "A label such as S1 counts that element's sites, in the structure's order.", "The formation energy is relative to fcc Cu, orthorhombic S₈ and O₂ molecules.", "The relaxed crystal is itself among the listed phases, one from the Materials Project.", "In our tests on oxides and fluorides of Cu or Ag that is beyond divalent, the gap in r²SCAN was typically 45 to 65% narrower than HSE06's, which may itself be too wide."], "caution": "Some of these results are doubtful; see the notes after them.", "structure": {"cell": {"a": 13.57, "b": 8.125, "c": 9.406, "beta": 124.6}, "sites": [["Cu", "8f", 0.1168, 0.2457, 0.043], ["S", "4e", 0, 0.4857, 0.25], ["S", "8f", 0.1421, 0.1046, 0.6568], ["O", "8f", 0.0193, 0.1308, 0.6201], ["O", "8f", 0.0588, 0.3932, 0.187], ["O", "8f", 0.0992, 0.4088, 0.891], ["O", "8f", 0.1543, 0.1567, 0.5235], ["O", "8f", 0.1677, 0.0755, 0.2037], ["O", "8f", 0.2213, 0.1873, 0.8283]], "relaxed_in": "r²SCAN", "before_relaxation": {"source": "a calculated one from the Alexandria database", "space_group": "C2/c", "cell": {"a": 13.993, "b": 8.25, "c": 9.703, "beta": 125.68}, "sites": [["Cu", "8f", 0.1146, 0.2458, 0.0441], ["S", "4e", 0, 0.488, 0.25], ["S", "8f", 0.1422, 0.1045, 0.657], ["O", "8f", 0.0216, 0.1305, 0.6211], ["O", "8f", 0.0592, 0.3962, 0.1921], ["O", "8f", 0.0979, 0.4075, 0.8921], ["O", "8f", 0.1515, 0.1545, 0.5243], ["O", "8f", 0.1677, 0.074, 0.2048], ["O", "8f", 0.2225, 0.1883, 0.8255]]}}, "values": {"formation_energy_eV_per_atom": -1.052, "energy_above_hull_meV_per_atom": 94, "cohesive_energy_eV_per_atom": 4.04, "band_gap_eV": 0.67, "gap_is_direct": false, "least_direct_gap_eV": 0.68, "density_g_per_cm3": 3.23, "volume_Å3_per_atom": 12.55, "magnetic_order": "none", "dimensions_of_bonding": 3, "is_polar": false, "nearest_neighbours_Å": {"S–O": 1.42, "Cu–O": 1.85}, "neighbours": {"Cu": "5 O (4 at 1.85 to 1.89 and 1 at 2.26 Å) [CuO₅ square pyramid]", "S1 and S2": "4 O at 1.42 to 1.51 Å", "O1, O3, O5 and O6": "1 S at 1.50 to 1.51 Å and 1 Cu at 1.85 to 1.89 Å (S–O–Cu 124 to 138°)", "O2": "1 S at 1.45 Å and 1 Cu at 2.26 Å (S–O–Cu 169°)", "O4": "1 S at 1.42 Å"}, "lowest_mixture_of_other_formulas": [{"formula": "CuS2O7", "space_group": "P-1", "share_of_atoms": 0.588, "formation_energy_eV_per_atom": -1.213, "structure_is_by_analogy": true}, {"formula": "CuSO4", "space_group": "Pnma", "share_of_atoms": 0.353, "formation_energy_eV_per_atom": -1.219, "structure_is_from": "the Materials Project"}, {"formula": "O2", "space_group": "C2/m", "share_of_atoms": 0.059, "formation_energy_eV_per_atom": -0.028, "structure_is_from": "the Materials Project"}], "energy_above_that_mixture_meV_per_atom": 94}, "notes_on_the_results": {"notes": ["With a gap as narrow as this crystal's, r²SCAN can put the wrong valley lowest, as it does in Ge.", "Through its 5 O, Cu shares corners with 5 S. Through its 4 O, S1 shares corners with 4 Cu. Through its 4 O, S2 shares corners with 3 Cu.", "Another structure of this formula, one from the Materials Project in space group R-3, lies 56 meV per atom below the crystal. That structure has a formation energy of −1.108 eV per atom and 12.1 Å³ per atom, and is listed with 34 atoms in its primitive cell. On its own mesh of k-points, that structure's gap is 0.7 eV in r²SCAN (a full calculation may find another magnetic order, and a gap that differs by about 1 eV).", "No lower state came from starting with parallel or opposed spins.", "The band gap is indirect, from the zone-boundary point k = (0.5, 0.5, −0.5) to the zone-boundary point k = (1, 0, 0). The least direct gap lies at the zone-boundary point k = (1, 0, 0). Here k is in the reciprocal axes of the conventional cell."]}, "run_times": {"relaxation_and_ground_state": ["The learned potential PET-MAD, first guess at the structure, which DFT may not use (34 atoms): 17 s on 4 vCPUs (AMD EPYC).", "r²SCAN single point, 5 runs (34 atoms): from 9 s (36 k-points, light settings) to 31 s (96 k-points) on 16 vCPUs (Intel Xeon), summing to 1.8 min.", "r²SCAN relaxation (34 atoms, 45 k-points, 8 steps): 36 s on 16 vCPUs (Intel Xeon).", "r²SCAN single point with band energies, 2 runs (34 atoms, 60 k-points): 35 s (bands at 70 k-points) and 77 s (bands at 116 k-points) on 16 vCPUs (Intel Xeon).", "Together these used 69 vCPU-minutes."]}}